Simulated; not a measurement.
{"material": "amorphous Ga₀.₅Si₀.₅O₁.₀₇N₀.₄₆ on 4H-SiC", "family": "amorphous insulators on GaN and silicon carbide", "design": {"channel": "4H-SiC", "host": "Si", "guest": "Ga", "share": 0.5, "nitrogen": 0.3}, "what": "one periodic stack of amorphous Ga₀.₅Si₀.₅O₁.₀₇N₀.₄₆ and 4H-SiC(0001), with two interfaces", "formula": "Ga24C120H24N26O57Si144", "method": "Quenched from the melt with the learned potential PET-MAD, and partly relaxed in r²SCAN with the channel's inner planes held. The barriers use this stack's line-up, HSE06 edges for the channel, and dielectric-dependent PBE0 edges for the vibrating glass. The channel is two mirrored halves, whose backs are capped with hydrogen and face each other across a gap.", "check_against_measurements": {"summary": "Barriers for holes were compared with 18 photoemission values from three groups, mostly of simple oxides on GaN. A change of insulator within one group's values was 0.63 eV off, against 1.03 eV for predicting no change, but among the metal oxides alone it was hardly better than predicting no change. Barriers for electrons failed the same check (1.6 eV off, no better than no change), and oxynitrides, the interface's own dipole and the other properties are unchecked.", "properties": {"barrier for holes": {"bar": "missed, with an error in a change of 0.63 eV, where 0.5 was allowed and predicting no change gives 1.03", "least_change_taken_as_resolved": "0.65 eV"}}, "failed": {"barrier for electrons": "an error in a change of 1.63 eV, against a bar of 0.50 and 1.60 for predicting no change"}}, "known_limit": "Against 12 measured cases on GaN and SiC, ten of this method's conduction edges were within about 0.8 eV, as often high as low. MgO's was about 3 eV too low, and that of an oxide of Al and Ti 1.5 eV too high. So a change in the barrier for electrons between insulators was no better than predicting none.", "caveats": ["By our own rule, a cell is partly crystallised if its cations' strongest Bragg peak is over half a perfect crystal's. Glassy ones have 0.15 to 0.4 of it, and some lie between.", "The hybrid's gaps of these glasses can miss those of real films by about 2 eV either way. Silica's is 9.9 eV against a measured 8.9 (Afanas'ev and Stesmans, 2000), and MgO's barriers on GaN are 2.3 eV for holes and 0.1 for electrons, against a measured 1.2 and 2.8 (Supardan and colleagues, 2019)."], "against_photoemission": "This very pair wasn't compared. In the check's SiO₂ on 4H-SiC, the insulator's conduction edge over the channel's valence edge is 0.13 eV above one group's measured value, and the barrier for holes is 0.88 eV above one group's measured value. Nitrogen moves the valence edge, and this design may miss by another amount.", "quench_ps": 13.8, "partly_crystallised": false, "strongest_bragg_peak_of_the_cations": 0.169, "barriers_ev": {"electrons": -0.181, "holes": 2.336}, "r2scan_gap_at_one_k_point_ev": 1.07, "largest_force_left_ev_angstrom": 0.109, "structure_from_learned_potential": {"lattice_angstrom": [[9.228, 5.328, 0.0], [-9.228, 5.328, 0.0], [0.0, 0.0, 46.6]], "sites_fractional": [["Si", 0.9959, 0.497, 0.5854], ["Si", 0.1682, 0.835, 0.5879], ["Si", 0.9976, 0.9982, 0.589], ["Si", 0.1619, 0.3344, 0.5859], ["Si", 0.3294, 0.6664, 0.589], ["Si", 0.3337, 0.1724, 0.5863], ["Si", 0.5008, 0.5003, 0.5881], ["Si", 0.6724, 0.8395, 0.5906], ["Si", 0.4939, 0.0039, 0.5895], ["Si", 0.6677, 0.3352, 0.586], ["Si", 0.8347, 0.6654, 0.5882], ["Si", 0.8339, 0.1684, 0.5868], ["C", 0.166, 0.6669, 0.5739], ["C", 0.3313, 0.0033, 0.5741], ["C", 0.164, 0.1658, 0.5747], ["C", 0.3349, 0.502, 0.575], ["C", 0.4999, 0.8362, 0.5773], ["C", 0.501, 0.3366, 0.5732], ["C", 0.667, 0.6684, 0.5761], ["C", 0.8338, 0.0014, 0.5746], ["C", 0.6641, 0.1654, 0.575], ["C", 0.8314, 0.5012, 0.5731], ["C", 0.9995, 0.8329, 0.575], ["C", 0.9973, 0.3327, 0.572], ["Si", 0.167, 0.6668, 0.5339], ["Si", 0.3329, 0.0003, 0.5339], ["Si", 0.1656, 0.1657, 0.534], ["Si", 0.3341, 0.5008, 0.5341], ["Si", 0.5002, 0.8341, 0.5352], ["Si", 0.5002, 0.3343, 0.5333], ["Si", 0.6666, 0.667, 0.5347], ["Si", 0.8333, 0.9999, 0.5342], ["Si", 0.6658, 0.1658, 0.5341], ["Si", 0.8329, 0.5005, 0.5333], ["Si", 0.9997, 0.8331, 0.5343], ["Si", 0.9995, 0.3331, 0.5328], ["C", 0.1667, 0.5, 0.5207], ["C", 0.3333, 0.8333, 0.5207], ["C", 0.1667, 1.0, 0.5207], ["C", 0.3333, 0.3333, 0.5207], ["C", 0.5, 0.6667, 0.5207], ["C", 0.5, 0.1667, 0.5207], ["C", 0.6667, 0.5, 0.5207], ["C", 0.8333, 0.8333, 0.5207], ["C", 0.6667, 1.0, 0.5207], ["C", 0.8333, 0.3333, 0.5207], ["C", 0.0, 0.6667, 0.5207], ["C", 0.0, 0.1667, 0.5207], ["Si", 0.1667, 0.5, 0.48], ["Si", 0.3333, 0.8333, 0.48], ["Si", 0.1667, 1.0, 0.48], ["Si", 0.3333, 0.3333, 0.48], ["Si", 0.5, 0.6667, 0.48], ["Si", 0.5, 0.1667, 0.48], ["Si", 0.6667, 0.5, 0.48], ["Si", 0.8333, 0.8333, 0.48], ["Si", 0.6667, 1.0, 0.48], ["Si", 0.8333, 0.3333, 0.48], ["Si", 0.0, 0.6667, 0.48], ["Si", 0.0, 0.1667, 0.48], ["C", 0.1667, 0.6667, 0.4665], ["C", 0.3333, 0.0, 0.4665], ["C", 0.1667, 0.1667, 0.4665], ["C", 0.3333, 0.5, 0.4665], ["C", 0.5, 0.8333, 0.4665], ["C", 0.5, 0.3333, 0.4665], ["C", 0.6667, 0.6667, 0.4665], ["C", 0.8333, 0.0, 0.4665], ["C", 0.6667, 0.1667, 0.4665], ["C", 0.8333, 0.5, 0.4665], ["C", 0.0, 0.8333, 0.4665], ["C", 0.0, 0.3333, 0.4665], ["Si", 0.1667, 0.6667, 0.426], ["Si", 0.3333, 0.0, 0.426], ["Si", 0.1667, 0.1667, 0.426], ["Si", 0.3333, 0.5, 0.426], ["Si", 0.5, 0.8333, 0.426], ["Si", 0.5, 0.3333, 0.426], ["Si", 0.6667, 0.6667, 0.426], ["Si", 0.8333, 0.0, 0.426], ["Si", 0.6667, 0.1667, 0.426], ["Si", 0.8333, 0.5, 0.426], ["Si", 0.0, 0.8333, 0.426], ["Si", 0.0, 0.3333, 0.426], ["C", 1.0, 0.5, 0.4126], ["C", 0.1667, 0.8333, 0.4126], ["C", 0.0, 0.0, 0.4126], ["C", 0.1667, 0.3333, 0.4126], ["C", 0.3333, 0.6667, 0.4126], ["C", 0.3333, 0.1667, 0.4126], ["C", 0.5, 0.5, 0.4126], ["C", 0.6667, 0.8333, 0.4126], ["C", 0.5, 1.0, 0.4126], ["C", 0.6667, 0.3333, 0.4126], ["C", 0.8333, 0.6667, 0.4126], ["C", 0.8333, 0.1667, 0.4126], ["Si", 1.0, 0.5, 0.3719], ["Si", 0.1667, 0.8333, 0.3719], ["Si", 0.0, 0.0, 0.3719], ["Si", 0.1667, 0.3333, 0.3719], ["Si", 0.3333, 0.6667, 0.3719], ["Si", 0.3333, 0.1667, 0.3719], ["Si", 0.5, 0.5, 0.3719], ["Si", 0.6667, 0.8333, 0.3719], ["Si", 0.5, 1.0, 0.3719], ["Si", 0.6667, 0.3333, 0.3719], ["Si", 0.8333, 0.6667, 0.3719], ["Si", 0.8333, 0.1667, 0.3719], ["C", 0.1667, 0.6667, 0.3584], ["C", 0.3333, 0.0, 0.3584], ["C", 0.1667, 0.1667, 0.3584], ["C", 0.3333, 0.5, 0.3584], ["C", 0.5, 0.8333, 0.3584], ["C", 0.5, 0.3333, 0.3584], ["C", 0.6667, 0.6667, 0.3584], ["C", 0.8333, 0.0, 0.3584], ["C", 0.6667, 0.1667, 0.3584], ["C", 0.8333, 0.5, 0.3584], ["C", 0.0, 0.8333, 0.3584], ["C", 0.0, 0.3333, 0.3584], ["H", 0.1667, 0.6667, 0.3355], ["H", 0.3333, 0.0, 0.3355], ["H", 0.1667, 0.1667, 0.3355], ["H", 0.3333, 0.5, 0.3355], ["H", 0.5, 0.8333, 0.3355], ["H", 0.5, 0.3333, 0.3355], ["H", 0.6667, 0.6667, 0.3355], ["H", 0.8333, 0.0, 0.3355], ["H", 0.6667, 0.1667, 0.3355], ["H", 0.8333, 0.5, 0.3355], ["H", 0.0, 0.8333, 0.3355], ["H", 0.0, 0.3333, 0.3355], ["Si", 0.0041, 0.4988, 0.9986], ["Si", 0.1635, 0.8365, 0.9966], ["Si", 0.9996, 0.0062, 0.9995], ["Si", 0.1727, 0.3413, 0.0014], ["Si", 0.341, 0.6907, 0.001], ["Si", 0.3297, 0.1681, 0.9979], ["Si", 0.5103, 0.5131, 0.9973], ["Si", 0.6717, 0.8427, 0.0034], ["Si", 0.4893, 0.9828, 0.9932], ["Si", 0.6643, 0.3322, 0.9996], ["Si", 0.8357, 0.67, 0.9995], ["Si", 0.8335, 0.1727, 0.0032], ["C", 0.1622, 0.6695, 0.0128], ["C", 0.3333, 0.0008, 0.0104], ["C", 0.1677, 0.171, 0.0132], ["C", 0.3408, 0.5128, 0.0112], ["C", 0.5088, 0.8418, 0.0162], ["C", 0.4983, 0.3383, 0.0116], ["C", 0.6717, 0.6721, 0.0136], ["C", 0.8392, 0.0076, 0.0156], ["C", 0.662, 0.1655, 0.0129], ["C", 0.8354, 0.501, 0.0118], ["C", 0.9999, 0.8379, 0.0123], ["C", 0.0045, 0.3379, 0.0145], ["Si", 0.1653, 0.6675, 0.0534], ["Si", 0.3344, 0.9999, 0.0523], ["Si", 0.1666, 0.1668, 0.0539], ["Si", 0.3357, 0.5031, 0.0532], ["Si", 0.5016, 0.8361, 0.055], ["Si", 0.4992, 0.3339, 0.053], ["Si", 0.6671, 0.6669, 0.0541], ["Si", 0.8345, 0.0012, 0.0551], ["Si", 0.6641, 0.1651, 0.0533], ["Si", 0.8342, 0.5, 0.0533], ["Si", 0.0003, 0.8342, 0.0534], ["Si", 0.0008, 0.3345, 0.0546], ["C", 0.1667, 0.5, 0.0674], ["C", 0.3333, 0.8333, 0.0674], ["C", 0.1667, 1.0, 0.0674], ["C", 0.3333, 0.3333, 0.0674], ["C", 0.5, 0.6667, 0.0674], ["C", 0.5, 0.1667, 0.0674], ["C", 0.6667, 0.5, 0.0674], ["C", 0.8333, 0.8333, 0.0674], ["C", 0.6667, 1.0, 0.0674], ["C", 0.8333, 0.3333, 0.0674], ["C", 0.0, 0.6667, 0.0674], ["C", 0.0, 0.1667, 0.0674], ["Si", 0.1667, 0.5, 0.1081], ["Si", 0.3333, 0.8333, 0.1081], ["Si", 0.1667, 1.0, 0.1081], ["Si", 0.3333, 0.3333, 0.1081], ["Si", 0.5, 0.6667, 0.1081], ["Si", 0.5, 0.1667, 0.1081], ["Si", 0.6667, 0.5, 0.1081], ["Si", 0.8333, 0.8333, 0.1081], ["Si", 0.6667, 1.0, 0.1081], ["Si", 0.8333, 0.3333, 0.1081], ["Si", 0.0, 0.6667, 0.1081], ["Si", 0.0, 0.1667, 0.1081], ["C", 0.1667, 0.6667, 0.1216], ["C", 0.3333, 0.0, 0.1216], ["C", 0.1667, 0.1667, 0.1216], ["C", 0.3333, 0.5, 0.1216], ["C", 0.5, 0.8333, 0.1216], ["C", 0.5, 0.3333, 0.1216], ["C", 0.6667, 0.6667, 0.1216], ["C", 0.8333, 0.0, 0.1216], ["C", 0.6667, 0.1667, 0.1216], ["C", 0.8333, 0.5, 0.1216], ["C", 0.0, 0.8333, 0.1216], ["C", 0.0, 0.3333, 0.1216], ["Si", 0.1667, 0.6667, 0.1621], ["Si", 0.3333, 0.0, 0.1621], ["Si", 0.1667, 0.1667, 0.1621], ["Si", 0.3333, 0.5, 0.1621], ["Si", 0.5, 0.8333, 0.1621], ["Si", 0.5, 0.3333, 0.1621], ["Si", 0.6667, 0.6667, 0.1621], ["Si", 0.8333, 0.0, 0.1621], ["Si", 0.6667, 0.1667, 0.1621], ["Si", 0.8333, 0.5, 0.1621], ["Si", 0.0, 0.8333, 0.1621], ["Si", 0.0, 0.3333, 0.1621], ["C", 1.0, 0.5, 0.1755], ["C", 0.1667, 0.8333, 0.1755], ["C", 0.0, 0.0, 0.1755], ["C", 0.1667, 0.3333, 0.1755], ["C", 0.3333, 0.6667, 0.1755], ["C", 0.3333, 0.1667, 0.1755], ["C", 0.5, 0.5, 0.1755], ["C", 0.6667, 0.8333, 0.1755], ["C", 0.5, 1.0, 0.1755], ["C", 0.6667, 0.3333, 0.1755], ["C", 0.8333, 0.6667, 0.1755], ["C", 0.8333, 0.1667, 0.1755], ["Si", 1.0, 0.5, 0.2161], ["Si", 0.1667, 0.8333, 0.2161], ["Si", 0.0, 0.0, 0.2161], ["Si", 0.1667, 0.3333, 0.2161], ["Si", 0.3333, 0.6667, 0.2161], ["Si", 0.3333, 0.1667, 0.2161], ["Si", 0.5, 0.5, 0.2161], ["Si", 0.6667, 0.8333, 0.2161], ["Si", 0.5, 1.0, 0.2161], ["Si", 0.6667, 0.3333, 0.2161], ["Si", 0.8333, 0.6667, 0.2161], ["Si", 0.8333, 0.1667, 0.2161], ["C", 0.1667, 0.6667, 0.2297], ["C", 0.3333, 0.0, 0.2297], ["C", 0.1667, 0.1667, 0.2297], ["C", 0.3333, 0.5, 0.2297], ["C", 0.5, 0.8333, 0.2297], ["C", 0.5, 0.3333, 0.2297], ["C", 0.6667, 0.6667, 0.2297], ["C", 0.8333, 0.0, 0.2297], ["C", 0.6667, 0.1667, 0.2297], ["C", 0.8333, 0.5, 0.2297], ["C", 0.0, 0.8333, 0.2297], ["C", 0.0, 0.3333, 0.2297], ["H", 0.1667, 0.6667, 0.2526], ["H", 0.3333, 0.0, 0.2526], ["H", 0.1667, 0.1667, 0.2526], ["H", 0.3333, 0.5, 0.2526], ["H", 0.5, 0.8333, 0.2526], ["H", 0.5, 0.3333, 0.2526], ["H", 0.6667, 0.6667, 0.2526], ["H", 0.8333, 0.0, 0.2526], ["H", 0.6667, 0.1667, 0.2526], ["H", 0.8333, 0.5, 0.2526], ["H", 0.0, 0.8333, 0.2526], ["H", 0.0, 0.3333, 0.2526], ["O", 0.024, 0.5002, 0.7287], ["Ga", 0.4066, 0.8592, 0.879], ["Si", 0.7445, 0.8162, 0.7075], ["O", 0.2708, 0.4897, 0.7272], ["O", 0.0103, 0.7577, 0.8513], ["O", 0.1257, 0.6902, 0.7789], ["O", 0.9997, 0.333, 0.6689], ["Si", 0.6923, 0.614, 0.941], ["O", 0.9651, 0.5362, 0.8822], ["N", 0.7728, 0.0201, 0.9193], ["O", 0.3287, 0.2037, 0.7304], ["O", 0.3006, 0.1576, 0.963], ["O", 0.6467, 0.3758, 0.8635], ["N", 0.5048, 0.4829, 0.6281], ["N", 0.9205, 0.7696, 0.7981], ["N", 0.0852, 0.3799, 0.7726], ["Si", 0.9669, 0.6366, 0.795], ["Si", 0.8173, 0.0205, 0.9538], ["O", 0.2417, 0.579, 0.9312], ["Ga", 0.299, 0.3798, 0.6439], ["O", 0.5097, 0.7468, 0.9275], ["Ga", 0.8461, 0.8566, 0.7707], ["Si", 0.2857, 0.6684, 0.6581], ["O", 0.8526, 0.1866, 0.6217], ["O", 0.5656, 0.5803, 0.8625], ["N", 0.3372, 0.8637, 0.9154], ["O", 0.466, 0.0162, 0.6241], ["Ga", 0.1664, 0.5502, 0.7951], ["O", 0.4465, 0.0504, 0.865], ["Ga", 0.2973, 0.8589, 0.7633], ["O", 0.9897, 0.9881, 0.6242], ["O", 0.1272, 0.6287, 0.6679], ["N", 0.5019, 0.2023, 0.7721], ["O", 0.9373, 0.0699, 0.6715], ["Ga", 0.2885, 0.9857, 0.9373], ["Ga", 0.465, 0.8928, 0.7062], ["O", 0.2239, 0.9819, 0.7674], ["O", 0.3552, 0.2055, 0.6216], ["Ga", 0.6285, 0.1864, 0.8536], ["O", 0.542, 0.4375, 0.8162], ["O", 0.487, 0.078, 0.7057], ["N", 0.7978, 0.7925, 0.6736], ["Ga", 0.8595, 0.1087, 0.7415], ["N", 0.7061, 0.2397, 0.8151], ["O", 0.8001, 0.8234, 0.8455], ["N", 0.5882, 0.8465, 0.8764], ["Ga", 0.6725, 0.666, 0.6443], ["N", 0.1753, 0.8285, 0.6243], ["N", 0.978, 0.4789, 0.6213], ["Si", 0.0793, 0.2345, 0.7885], ["N", 0.7009, 0.8438, 0.6268], ["O", 0.5306, 0.0648, 0.9593], ["O", 0.1805, 0.3477, 0.9656], ["N", 0.2548, 0.2488, 0.7884], ["Ga", 0.9716, 0.8808, 0.9313], ["O", 0.653, 0.3326, 0.6212], ["Ga", 0.2087, 0.1981, 0.8335], ["O", 0.6616, 0.3391, 0.9644], ["O", 0.8313, 0.6688, 0.9637], ["Si", 0.9908, 0.3381, 0.6346], ["O", 0.7393, 0.2739, 0.9162], ["Si", 0.1001, 0.4065, 0.7362], ["Si", 0.9513, 0.8463, 0.8326], ["Ga", 0.4121, 0.4524, 0.7873], ["O", 0.2414, 0.7194, 0.8583], ["O", 0.6731, 0.4906, 0.9186], ["O", 0.1372, 0.8517, 0.9617], ["Si", 0.5243, 0.4197, 0.8525], ["Si", 0.617, 0.5093, 0.7291], ["O", 0.6891, 0.874, 0.9688], ["Ga", 0.8703, 0.2046, 0.9037], ["O", 0.9465, 0.0789, 0.7774], ["O", 0.0156, 0.4738, 0.9635], ["N", 0.9789, 0.0183, 0.9609], ["N", 0.6896, 0.4049, 0.722], ["Ga", 0.3382, 0.1308, 0.8871], ["O", 0.8371, 0.1684, 0.968], ["Ga", 0.6417, 0.3635, 0.7944], ["Si", 0.6274, 0.752, 0.8531], ["Si", 0.6589, 0.845, 0.91], ["O", 0.0626, 0.2686, 0.823], ["O", 0.3161, 0.7906, 0.7294], ["N", 0.2356, 0.2961, 0.6811], ["Si", 0.1145, 0.4281, 0.9431], ["O", 0.4637, 0.1814, 0.9189], ["O", 0.8608, 0.9369, 0.7315], ["Ga", 0.1417, 0.1787, 0.9382], ["O", 0.5442, 0.7505, 0.8245], ["Ga", 0.5862, 0.2097, 0.7332], ["O", 0.5051, 0.2984, 0.6702], ["O", 0.8309, 0.4986, 0.7782], ["Ga", 0.606, 0.0964, 0.7847], ["N", 0.1623, 0.036, 0.913], ["O", 0.2685, 0.0147, 0.6674], ["O", 0.3521, 0.575, 0.6731], ["Ga", 0.9063, 0.3236, 0.8306], ["O", 0.8389, 0.6554, 0.6242], ["N", 0.0162, 0.5391, 0.8234], ["Si", 0.0459, 0.2263, 0.6856], ["O", 0.3224, 0.6578, 0.6242], ["N", 0.3571, 0.2742, 0.8596], ["Ga", 0.8433, 0.4118, 0.7418], ["Ga", 0.3596, 0.1589, 0.6933], ["O", 0.3664, 0.6043, 0.7877], ["O", 0.8196, 0.2308, 0.8653], ["Ga", 0.7814, 0.4487, 0.8962], ["Si", 0.3632, 0.75, 0.9367], ["O", 0.7332, 0.6818, 0.7273], ["Si", 0.0689, 0.6446, 0.8571], ["O", 0.5464, 0.5426, 0.9621], ["N", 0.0207, 0.2402, 0.7207], ["N", 0.4638, 0.9008, 0.7862], ["Si", 0.5139, 0.3216, 0.637], ["O", 0.0735, 0.0131, 0.8324], ["O", 0.5008, 0.4964, 0.7045], ["N", 0.7396, 0.1847, 0.7512], ["O", 0.6562, 0.8072, 0.7737], ["N", 0.0574, 0.2923, 0.9184], ["Si", 0.323, 0.1539, 0.764], ["Si", 0.322, 0.9367, 0.6456], ["Si", 0.6001, 0.2145, 0.9399], ["Si", 0.8592, 0.9351, 0.6486], ["N", 0.369, 0.7962, 0.9714], ["O", 0.3857, 0.8435, 0.6662], ["O", 0.6165, 0.8568, 0.7051], ["N", 0.766, 0.7678, 0.9193], ["Si", 0.5166, 0.7785, 0.792], ["Ga", 0.0193, 0.6521, 0.6395], ["O", 0.5473, 0.4831, 0.7612], ["Si", 0.3386, 0.4602, 0.6991], ["N", 0.1442, 0.3397, 0.6217]]}, "structure_after_r2scan": {"lattice_angstrom": [[9.228, 5.328, 0.0], [-9.228, 5.328, 0.0], [0.0, 0.0, 46.6]], "sites_fractional": [["Si", 0.9944, 0.4939, 0.5858], ["Si", 0.167, 0.8315, 0.5882], ["Si", 0.9965, 0.9952, 0.5894], ["Si", 0.1602, 0.3312, 0.5864], ["Si", 0.329, 0.6633, 0.5893], ["Si", 0.3324, 0.1692, 0.5866], ["Si", 0.4993, 0.4968, 0.5884], ["Si", 0.6712, 0.8365, 0.5909], ["Si", 0.4929, 0.0008, 0.5897], ["Si", 0.6667, 0.3321, 0.5864], ["Si", 0.8339, 0.6627, 0.5885], ["Si", 0.8326, 0.1654, 0.587], ["C", 0.1652, 0.6639, 0.5743], ["C", 0.3304, 0.0007, 0.5744], ["C", 0.1631, 0.1634, 0.5751], ["C", 0.3336, 0.4989, 0.5753], ["C", 0.4989, 0.8335, 0.5775], ["C", 0.5, 0.3336, 0.5735], ["C", 0.6658, 0.6656, 0.5764], ["C", 0.833, 0.999, 0.5749], ["C", 0.6632, 0.1629, 0.5753], ["C", 0.8304, 0.4986, 0.5734], ["C", 0.9988, 0.8307, 0.5753], ["C", 0.9962, 0.3301, 0.5723], ["Si", 0.1667, 0.6662, 0.534], ["Si", 0.3326, 0.9999, 0.534], ["Si", 0.1654, 0.1652, 0.5341], ["Si", 0.3339, 0.5002, 0.5343], ["Si", 0.5001, 0.8337, 0.5353], ["Si", 0.5001, 0.3339, 0.5334], ["Si", 0.6664, 0.6663, 0.5347], ["Si", 0.8332, 0.9996, 0.5344], ["Si", 0.6657, 0.1654, 0.5342], ["Si", 0.8327, 0.5001, 0.5335], ["Si", 0.9997, 0.8327, 0.5344], ["Si", 0.9993, 0.3327, 0.533], ["C", 0.1667, 0.5, 0.5207], ["C", 0.3333, 0.8333, 0.5207], ["C", 0.1667, 1.0, 0.5207], ["C", 0.3333, 0.3333, 0.5207], ["C", 0.5, 0.6667, 0.5207], ["C", 0.5, 0.1667, 0.5207], ["C", 0.6667, 0.5, 0.5207], ["C", 0.8333, 0.8333, 0.5207], ["C", 0.6667, 1.0, 0.5207], ["C", 0.8333, 0.3333, 0.5207], ["C", 0.0, 0.6667, 0.5207], ["C", 0.0, 0.1667, 0.5207], ["Si", 0.1667, 0.5, 0.48], ["Si", 0.3333, 0.8333, 0.48], ["Si", 0.1667, 1.0, 0.48], ["Si", 0.3333, 0.3333, 0.48], ["Si", 0.5, 0.6667, 0.48], ["Si", 0.5, 0.1667, 0.48], ["Si", 0.6667, 0.5, 0.48], ["Si", 0.8333, 0.8333, 0.48], ["Si", 0.6667, 1.0, 0.48], ["Si", 0.8333, 0.3333, 0.48], ["Si", 0.0, 0.6667, 0.48], ["Si", 0.0, 0.1667, 0.48], ["C", 0.1667, 0.6667, 0.4665], ["C", 0.3333, 0.0, 0.4665], ["C", 0.1667, 0.1667, 0.4665], ["C", 0.3333, 0.5, 0.4665], ["C", 0.5, 0.8333, 0.4665], ["C", 0.5, 0.3333, 0.4665], ["C", 0.6667, 0.6667, 0.4665], ["C", 0.8333, 0.0, 0.4665], ["C", 0.6667, 0.1667, 0.4665], ["C", 0.8333, 0.5, 0.4665], ["C", 0.0, 0.8333, 0.4665], ["C", 0.0, 0.3333, 0.4665], ["Si", 0.1667, 0.6667, 0.426], ["Si", 0.3333, 0.0, 0.426], ["Si", 0.1667, 0.1667, 0.426], ["Si", 0.3333, 0.5, 0.426], ["Si", 0.5, 0.8333, 0.426], ["Si", 0.5, 0.3333, 0.426], ["Si", 0.6667, 0.6667, 0.426], ["Si", 0.8333, 0.0, 0.426], ["Si", 0.6667, 0.1667, 0.426], ["Si", 0.8333, 0.5, 0.426], ["Si", 0.0, 0.8333, 0.426], ["Si", 0.0, 0.3333, 0.426], ["C", 1.0, 0.5, 0.4126], ["C", 0.1667, 0.8333, 0.4126], ["C", 0.0, 0.0, 0.4126], ["C", 0.1667, 0.3333, 0.4126], ["C", 0.3333, 0.6667, 0.4126], ["C", 0.3333, 0.1667, 0.4126], ["C", 0.5, 0.5, 0.4126], ["C", 0.6667, 0.8333, 0.4126], ["C", 0.5, 1.0, 0.4126], ["C", 0.6667, 0.3333, 0.4126], ["C", 0.8333, 0.6667, 0.4126], ["C", 0.8333, 0.1667, 0.4126], ["Si", 1.0, 0.5, 0.3719], ["Si", 0.1667, 0.8333, 0.3719], ["Si", 0.0, 0.0, 0.3719], ["Si", 0.1667, 0.3333, 0.3719], ["Si", 0.3333, 0.6667, 0.3719], ["Si", 0.3333, 0.1667, 0.3719], ["Si", 0.5, 0.5, 0.3719], ["Si", 0.6667, 0.8333, 0.3719], ["Si", 0.5, 1.0, 0.3719], ["Si", 0.6667, 0.3333, 0.3719], ["Si", 0.8333, 0.6667, 0.3719], ["Si", 0.8333, 0.1667, 0.3719], ["C", 0.1667, 0.6667, 0.3584], ["C", 0.3333, 0.0, 0.3584], ["C", 0.1667, 0.1667, 0.3584], ["C", 0.3333, 0.5, 0.3584], ["C", 0.5, 0.8333, 0.3584], ["C", 0.5, 0.3333, 0.3584], ["C", 0.6667, 0.6667, 0.3584], ["C", 0.8333, 0.0, 0.3584], ["C", 0.6667, 0.1667, 0.3584], ["C", 0.8333, 0.5, 0.3584], ["C", 0.0, 0.8333, 0.3584], ["C", 0.0, 0.3333, 0.3584], ["H", 0.1667, 0.6667, 0.3355], ["H", 0.3333, 0.0, 0.3355], ["H", 0.1667, 0.1667, 0.3355], ["H", 0.3333, 0.5, 0.3355], ["H", 0.5, 0.8333, 0.3355], ["H", 0.5, 0.3333, 0.3355], ["H", 0.6667, 0.6667, 0.3355], ["H", 0.8333, 0.0, 0.3355], ["H", 0.6667, 0.1667, 0.3355], ["H", 0.8333, 0.5, 0.3355], ["H", 0.0, 0.8333, 0.3355], ["H", 0.0, 0.3333, 0.3355], ["Si", 0.0036, 0.4948, 0.999], ["Si", 0.1615, 0.8326, 0.9974], ["Si", 0.9987, 0.003, 0.0003], ["Si", 0.1719, 0.3374, 0.0019], ["Si", 0.3401, 0.6861, 0.0012], ["Si", 0.3291, 0.1651, 0.9983], ["Si", 0.5097, 0.5086, 0.9978], ["Si", 0.6706, 0.8388, 0.0038], ["Si", 0.4881, 0.9804, 0.994], ["Si", 0.6642, 0.329, 1.0], ["Si", 0.8349, 0.6662, 0.0003], ["Si", 0.8322, 0.1684, 0.0032], ["C", 0.1613, 0.666, 0.013], ["C", 0.3316, 0.9974, 0.0108], ["C", 0.1673, 0.1681, 0.0135], ["C", 0.3401, 0.5091, 0.0114], ["C", 0.5083, 0.8387, 0.0164], ["C", 0.4983, 0.3348, 0.0117], ["C", 0.671, 0.669, 0.0138], ["C", 0.8378, 0.0044, 0.0158], ["C", 0.6611, 0.1619, 0.0128], ["C", 0.8351, 0.4978, 0.0119], ["C", 0.9988, 0.8347, 0.0127], ["C", 0.0031, 0.3336, 0.0145], ["Si", 0.1649, 0.6665, 0.0535], ["Si", 0.3341, 0.9993, 0.0525], ["Si", 0.1664, 0.1662, 0.0541], ["Si", 0.3356, 0.5025, 0.0533], ["Si", 0.5017, 0.8356, 0.0551], ["Si", 0.4991, 0.3333, 0.0531], ["Si", 0.6669, 0.6665, 0.0542], ["Si", 0.8343, 0.0007, 0.0552], ["Si", 0.6642, 0.1646, 0.0533], ["Si", 0.8342, 0.4994, 0.0534], ["Si", 0.9999, 0.8336, 0.0536], ["Si", 0.0005, 0.3337, 0.0546], ["C", 0.1667, 0.5, 0.0674], ["C", 0.3333, 0.8333, 0.0674], ["C", 0.1667, 1.0, 0.0674], ["C", 0.3333, 0.3333, 0.0674], ["C", 0.5, 0.6667, 0.0674], ["C", 0.5, 0.1667, 0.0674], ["C", 0.6667, 0.5, 0.0674], ["C", 0.8333, 0.8333, 0.0674], ["C", 0.6667, 1.0, 0.0674], ["C", 0.8333, 0.3333, 0.0674], ["C", 0.0, 0.6667, 0.0674], ["C", 0.0, 0.1667, 0.0674], ["Si", 0.1667, 0.5, 0.1081], ["Si", 0.3333, 0.8333, 0.1081], ["Si", 0.1667, 1.0, 0.1081], ["Si", 0.3333, 0.3333, 0.1081], ["Si", 0.5, 0.6667, 0.1081], ["Si", 0.5, 0.1667, 0.1081], ["Si", 0.6667, 0.5, 0.1081], ["Si", 0.8333, 0.8333, 0.1081], ["Si", 0.6667, 1.0, 0.1081], ["Si", 0.8333, 0.3333, 0.1081], ["Si", 0.0, 0.6667, 0.1081], ["Si", 0.0, 0.1667, 0.1081], ["C", 0.1667, 0.6667, 0.1216], ["C", 0.3333, 0.0, 0.1216], ["C", 0.1667, 0.1667, 0.1216], ["C", 0.3333, 0.5, 0.1216], ["C", 0.5, 0.8333, 0.1216], ["C", 0.5, 0.3333, 0.1216], ["C", 0.6667, 0.6667, 0.1216], ["C", 0.8333, 0.0, 0.1216], ["C", 0.6667, 0.1667, 0.1216], ["C", 0.8333, 0.5, 0.1216], ["C", 0.0, 0.8333, 0.1216], ["C", 0.0, 0.3333, 0.1216], ["Si", 0.1667, 0.6667, 0.1621], ["Si", 0.3333, 0.0, 0.1621], ["Si", 0.1667, 0.1667, 0.1621], ["Si", 0.3333, 0.5, 0.1621], ["Si", 0.5, 0.8333, 0.1621], ["Si", 0.5, 0.3333, 0.1621], ["Si", 0.6667, 0.6667, 0.1621], ["Si", 0.8333, 0.0, 0.1621], ["Si", 0.6667, 0.1667, 0.1621], ["Si", 0.8333, 0.5, 0.1621], ["Si", 0.0, 0.8333, 0.1621], ["Si", 0.0, 0.3333, 0.1621], ["C", 1.0, 0.5, 0.1755], ["C", 0.1667, 0.8333, 0.1755], ["C", 0.0, 0.0, 0.1755], ["C", 0.1667, 0.3333, 0.1755], ["C", 0.3333, 0.6667, 0.1755], ["C", 0.3333, 0.1667, 0.1755], ["C", 0.5, 0.5, 0.1755], ["C", 0.6667, 0.8333, 0.1755], ["C", 0.5, 1.0, 0.1755], ["C", 0.6667, 0.3333, 0.1755], ["C", 0.8333, 0.6667, 0.1755], ["C", 0.8333, 0.1667, 0.1755], ["Si", 1.0, 0.5, 0.2161], ["Si", 0.1667, 0.8333, 0.2161], ["Si", 0.0, 0.0, 0.2161], ["Si", 0.1667, 0.3333, 0.2161], ["Si", 0.3333, 0.6667, 0.2161], ["Si", 0.3333, 0.1667, 0.2161], ["Si", 0.5, 0.5, 0.2161], ["Si", 0.6667, 0.8333, 0.2161], ["Si", 0.5, 1.0, 0.2161], ["Si", 0.6667, 0.3333, 0.2161], ["Si", 0.8333, 0.6667, 0.2161], ["Si", 0.8333, 0.1667, 0.2161], ["C", 0.1667, 0.6667, 0.2297], ["C", 0.3333, 0.0, 0.2297], ["C", 0.1667, 0.1667, 0.2297], ["C", 0.3333, 0.5, 0.2297], ["C", 0.5, 0.8333, 0.2297], ["C", 0.5, 0.3333, 0.2297], ["C", 0.6667, 0.6667, 0.2297], ["C", 0.8333, 0.0, 0.2297], ["C", 0.6667, 0.1667, 0.2297], ["C", 0.8333, 0.5, 0.2297], ["C", 0.0, 0.8333, 0.2297], ["C", 0.0, 0.3333, 0.2297], ["H", 0.1667, 0.6667, 0.2526], ["H", 0.3333, 0.0, 0.2526], ["H", 0.1667, 0.1667, 0.2526], ["H", 0.3333, 0.5, 0.2526], ["H", 0.5, 0.8333, 0.2526], ["H", 0.5, 0.3333, 0.2526], ["H", 0.6667, 0.6667, 0.2526], ["H", 0.8333, 0.0, 0.2526], ["H", 0.6667, 0.1667, 0.2526], ["H", 0.8333, 0.5, 0.2526], ["H", 0.0, 0.8333, 0.2526], ["H", 0.0, 0.3333, 0.2526], ["O", 0.0203, 0.4868, 0.7304], ["Ga", 0.4059, 0.8424, 0.8795], ["Si", 0.7411, 0.8013, 0.7078], ["O", 0.2661, 0.4759, 0.728], ["O", 0.0113, 0.7388, 0.8504], ["O", 0.1234, 0.6718, 0.7801], ["O", 0.9929, 0.3237, 0.6695], ["Si", 0.6934, 0.6055, 0.9416], ["O", 0.9628, 0.5209, 0.8828], ["N", 0.7708, 0.0096, 0.9195], ["O", 0.3222, 0.184, 0.7311], ["O", 0.2998, 0.1528, 0.9634], ["O", 0.6434, 0.3592, 0.864], ["N", 0.5025, 0.4768, 0.6289], ["N", 0.918, 0.7522, 0.7984], ["N", 0.0822, 0.3623, 0.7733], ["Si", 0.9643, 0.6187, 0.7959], ["Si", 0.8174, 0.0131, 0.9539], ["O", 0.2441, 0.569, 0.9317], ["Ga", 0.2961, 0.3688, 0.644], ["O", 0.5109, 0.7371, 0.928], ["Ga", 0.8431, 0.8378, 0.7708], ["Si", 0.2849, 0.6616, 0.6582], ["O", 0.8503, 0.1819, 0.6221], ["O", 0.5573, 0.5582, 0.8634], ["N", 0.3381, 0.8528, 0.9156], ["O", 0.4645, 0.0115, 0.6245], ["Ga", 0.1624, 0.5307, 0.796], ["O", 0.4445, 0.0335, 0.8656], ["Ga", 0.2936, 0.8398, 0.7643], ["O", 0.988, 0.9838, 0.6247], ["O", 0.1268, 0.6221, 0.6683], ["N", 0.4966, 0.1829, 0.7731], ["O", 0.9305, 0.0601, 0.6722], ["Ga", 0.2937, 0.9762, 0.9383], ["Ga", 0.4611, 0.8778, 0.7061], ["O", 0.2203, 0.9626, 0.7686], ["O", 0.3528, 0.2014, 0.6222], ["Ga", 0.6258, 0.1694, 0.8546], ["O", 0.5371, 0.4166, 0.8168], ["O", 0.4836, 0.0631, 0.7067], ["N", 0.7947, 0.7834, 0.6738], ["Ga", 0.8549, 0.0918, 0.7418], ["N", 0.7013, 0.2198, 0.8159], ["O", 0.7945, 0.7953, 0.8468], ["N", 0.587, 0.8295, 0.8768], ["Ga", 0.6703, 0.6593, 0.644], ["N", 0.1738, 0.8224, 0.6248], ["N", 0.9754, 0.4738, 0.6219], ["Si", 0.0749, 0.2162, 0.789], ["N", 0.6994, 0.8381, 0.6273], ["O", 0.5193, 0.0602, 0.9596], ["O", 0.1796, 0.3409, 0.9662], ["N", 0.2499, 0.2278, 0.7894], ["Ga", 0.9746, 0.866, 0.9349], ["O", 0.6512, 0.3277, 0.6217], ["Ga", 0.2043, 0.1763, 0.8336], ["O", 0.6632, 0.3338, 0.9647], ["O", 0.8339, 0.665, 0.9643], ["Si", 0.9878, 0.3327, 0.635], ["O", 0.7384, 0.2638, 0.9167], ["Si", 0.0955, 0.3914, 0.737], ["Si", 0.9465, 0.8258, 0.8331], ["Ga", 0.4072, 0.4314, 0.7878], ["O", 0.24, 0.6993, 0.8589], ["O", 0.6755, 0.4816, 0.9193], ["O", 0.1354, 0.8454, 0.9621], ["Si", 0.5185, 0.3992, 0.853], ["Si", 0.6113, 0.494, 0.7296], ["O", 0.6887, 0.8688, 0.9692], ["Ga", 0.8701, 0.1939, 0.9043], ["O", 0.9415, 0.0614, 0.7778], ["O", 0.0177, 0.4691, 0.9639], ["N", 0.9788, 0.0117, 0.9617], ["N", 0.6827, 0.3874, 0.7237], ["Ga", 0.3313, 0.1118, 0.888], ["O", 0.8334, 0.1597, 0.968], ["Ga", 0.6379, 0.3427, 0.7953], ["Si", 0.6225, 0.7303, 0.854], ["Si", 0.6605, 0.8336, 0.9105], ["O", 0.0575, 0.2495, 0.8234], ["O", 0.3156, 0.7767, 0.7301], ["N", 0.2298, 0.2905, 0.6813], ["Si", 0.1143, 0.42, 0.9436], ["O", 0.4656, 0.1786, 0.9184], ["O", 0.8571, 0.9208, 0.732], ["Ga", 0.1435, 0.1685, 0.9392], ["O", 0.5407, 0.7282, 0.8251], ["Ga", 0.5823, 0.1921, 0.7345], ["O", 0.5019, 0.2881, 0.6706], ["O", 0.8274, 0.4792, 0.7796], ["Ga", 0.601, 0.076, 0.7856], ["N", 0.164, 0.0229, 0.9142], ["O", 0.2668, 0.0051, 0.6683], ["O", 0.3523, 0.5726, 0.6745], ["Ga", 0.9011, 0.3035, 0.8309], ["O", 0.8372, 0.6511, 0.6245], ["N", 0.0126, 0.5183, 0.8241], ["Si", 0.0408, 0.2175, 0.6857], ["O", 0.3232, 0.6524, 0.6246], ["N", 0.3517, 0.2537, 0.8598], ["Ga", 0.8386, 0.3951, 0.7427], ["Ga", 0.3629, 0.1465, 0.6942], ["O", 0.3621, 0.5834, 0.7889], ["O", 0.8169, 0.2136, 0.8658], ["Ga", 0.7789, 0.4357, 0.8965], ["Si", 0.3642, 0.7405, 0.9373], ["O", 0.7297, 0.6664, 0.7277], ["Si", 0.0678, 0.6251, 0.8575], ["O", 0.5487, 0.5356, 0.9627], ["N", 0.0149, 0.2264, 0.721], ["N", 0.4585, 0.8799, 0.7876], ["Si", 0.5125, 0.3162, 0.6375], ["O", 0.0629, 0.9943, 0.8341], ["O", 0.4945, 0.4828, 0.7054], ["N", 0.7357, 0.1678, 0.7523], ["O", 0.6548, 0.7914, 0.7749], ["N", 0.0549, 0.2813, 0.9196], ["Si", 0.3182, 0.1342, 0.7646], ["Si", 0.3204, 0.9303, 0.6457], ["Si", 0.5985, 0.2106, 0.94], ["Si", 0.8561, 0.9276, 0.6488], ["N", 0.3702, 0.7911, 0.9715], ["O", 0.3843, 0.8367, 0.6664], ["O", 0.612, 0.8408, 0.7067], ["N", 0.7689, 0.7598, 0.9204], ["Si", 0.5127, 0.7579, 0.7929], ["Ga", 0.0183, 0.6468, 0.6399], ["O", 0.5429, 0.4681, 0.7617], ["Si", 0.3342, 0.4518, 0.6994], ["N", 0.1415, 0.3348, 0.6224]]}, "definitions": "The barrier for holes is the channel's valence edge less the insulator's, and that for electrons is the insulator's conduction edge less the channel's. By our own rule, the glass's valence edge passes over one filled level for every 20 anions, which in oxides usually puts it 0.2 to 0.7 eV under the highest, and with nitrogen can put it further. Its conduction edge passes over up to as many empty levels that are spread over fewer than ten atoms.", "run_times": ["r²SCAN and HSE06 on the channel's crystal (8 atoms): 8 s on 16 vCPUs (Intel Xeon).", "melt, quench and vibrations of the glass with PET-MAD, 6 runs (126 atoms): 2,041 to 3,072 s each on 4 vCPUs (AMD EPYC).", "r²SCAN relaxation of the glass in the DFT code, 6 runs (126 atoms): 145 to 223 s each on 16 vCPUs (AMD EPYC).", "levels of the glass in the DFT code, once with HSE06 and twice with dielectric-dependent PBE0, 6 runs (126 atoms): 369 to 1,123 s each on 16 vCPUs (AMD EPYC, Intel Xeon).", "melt and quench of the insulator on the channel with PET-MAD, 10 runs (299 atoms): 1,164 to 3,188 s each on 16 vCPUs (AMD EPYC).", "r²SCAN relaxation of the stack in the DFT code, 10 runs (395 atoms): 195 to 670 s each on 16 vCPUs (AMD EPYC, Intel Xeon)."]}